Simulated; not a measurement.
{"formula": "CuAlCOCl4", "space_group": "P-1", "property": "dielectric response", "method": {"name": "r²SCAN perturbation theory for the field, and r²SCAN+rVV10 finite displacements for the vibrations, at 0 K", "program": "dft", "known_error": "In our tests against measurements, in r²SCAN, electronic permittivities under 5, in transition metals' compounds, were typically 10% off (4 crystals), and static ones under 20 were 4% off (85, mostly measured at room temperature)."}, "notes": ["Our six compounds of Cu had electronic permittivities 15 to 38% too high.", "The indices and the reflectance, at normal incidence, hold well below the gap and above the vibrations, and the polarisability is by Clausius and Mossotti's relation. A single permittivity is a mean over directions, and the single index and the reflectance follow from the mean electronic permittivity. The principal indices are listed lowest first, and the birefringence is their spread.", "Tensors have x along a and y in the plane of a and b, and a Born tensor is that of the atom at its site's listed position, with a row for each direction of the field. An element's sites are numbered in the structure's order.", "The listed frequencies are harmonic, at Γ and transverse, with each degenerate set given once. Stability away from Γ wasn't calculated.", "The remaining notes are on the crystal's structure and ground state.", "r²SCAN binds monovalent Cu in halides too weakly against divalent Cu and the metal, by 0.3 to 0.5 eV for each Cu atom in our tests against measurement. So it makes the real CuCl, CuBr and CuI unstable, and halides with less Cu too stable.", "r²SCAN+rVV10 puts Cu's and Ag's filled d levels too high, so such a compound's gap is typically 1 to 2 eV too narrow, and can close."], "caution": "The crystal's structure or ground state is in some doubt; see the notes after the results.", "values": {"static_permittivity": 4.18, "electronic_permittivity": 2.71, "ionic_permittivity": 1.47, "refractive_index": 1.65, "principal_refractive_indices": [1.622, 1.641, 1.676], "birefringence": 0.054, "reflectance_below_the_gap": 0.06, "electronic_polarisability_Å3_per_formula_unit": 15.7, "static_permittivity_tensor": [[5.42, -0.08, 0.12], [-0.08, 3.35, 0], [0.12, 0, 3.76]], "electronic_permittivity_tensor": [[2.7, 0.03, 0.01], [0.03, 2.8, 0.02], [0.01, 0.02, 2.63]], "born_charges_e": [{"site": "Cu", "mean": 0.77, "tensor": [[1.32, -0.16, 0.03], [-0.17, -0.12, -0.06], [0.02, 0, 1.12]]}, {"site": "Al", "mean": 2.47, "tensor": [[2.75, 0, 0.01], [0.02, 2.33, 0.3], [0.02, -0.16, 2.33]]}, {"site": "C", "mean": 0.94, "tensor": [[0.05, 0.4, 0.03], [0.48, 2.61, 0.15], [0.06, 0.24, 0.17]]}, {"site": "O", "mean": -0.7, "tensor": [[-0.12, -0.31, -0.03], [-0.38, -1.84, -0.12], [-0.06, -0.18, -0.13]]}, {"site": "Cl1", "mean": -0.9, "tensor": [[-1.42, -0.4, -0.21], [-0.33, -0.53, -0.15], [-0.15, -0.05, -0.77]]}, {"site": "Cl2", "mean": -0.85, "tensor": [[-0.56, 0.06, 0], [0.05, -1.33, -0.14], [-0.01, -0.06, -0.66]]}, {"site": "Cl3", "mean": -0.83, "tensor": [[-0.58, 0.03, -0.03], [0.01, -0.59, 0.1], [-0.03, 0.19, -1.31]]}, {"site": "Cl4", "mean": -0.9, "tensor": [[-1.43, 0.38, 0.21], [0.32, -0.52, -0.08], [0.15, 0.02, -0.75]]}], "infrared_active_frequencies_cm-1": [34, 68, 72, 81, 100, 104, 120, 134, 147, 167, 170, 213, 242, 325, 331, 351, 448, 453, 464, 534, 2159], "permittivity_that_each_adds": [0.03, 0.13, 0.54, 0.0, 0.02, 0.01, 0.0, 0.01, 0.04, 0.0, 0.17, 0.09, 0.03, 0.0, 0.01, 0.01, 0.04, 0.14, 0.08, 0.09, 0.02], "other_optical_frequencies_cm-1": [37, 53, 55, 64, 68, 77, 87, 104, 116, 124, 138, 148, 174, 181, 217, 231, 324, 330, 351, 450, 459, 470, 535, 2158], "highest_polar_longitudinal_frequency_cm-1": 2177}, "structure": {"cell": {"a": 6.889, "b": 6.664, "c": 8.443, "alpha": 69.93, "beta": 84.7, "gamma": 86.1}, "sites": [["Cu", "2i", 0.2421, 0.0266, 0.2256], ["Al", "2i", 0.2497, 0.214, 0.7612], ["C", "2i", 0.2639, 0.294, 0.2265], ["O", "2i", 0.2859, 0.4562, 0.2359], ["Cl", "2i", 0.0195, 0.1814, 0.6139], ["Cl", "2i", 0.211, 0.4964, 0.8212], ["Cl", "2i", 0.2569, 0.9266, 0.9846], ["Cl", "2i", 0.4824, 0.7912, 0.3926]], "relaxed_in": "r²SCAN+rVV10", "starting_structure": "a calculated one from the Materials Cloud three-dimensional crystals database, as copied in the data set Massive Atomic Diversity"}, "ground_state": {"method": "r²SCAN+rVV10", "program": "dft", "energy_above_hull_meV_per_atom": 134, "magnetic_order": "none"}, "notes_on_the_results": {"notes": ["Of the 1.47 that the ions add to the mean permittivity, 0.54 comes from the vibration at 72 cm⁻¹ (kinetic energy 54% Cu, 27% Cl and 18% O), 0.17 from that at 170 cm⁻¹ (82% Cl) and 0.14 from that at 453 cm⁻¹ (56% Al and 30% Cl). The lowest vibration that adds 0.1 or more is at 68 cm⁻¹ (65% Cl and 29% Cu), and adds 0.13. The polar vibrations' mean frequency, weighted by what each adds and taken over inverse squares, is 98 cm⁻¹. That leaves out those under 68 cm⁻¹, which together add only 0.03.", "The lowest optical vibration's kinetic energy is 89% Cl, and the highest one's 60% C and 40% O.", "The structure's symmetry forbids piezoelectricity.", "The remaining notes are on the crystal's structure and ground state.", "The crystal's relaxation moved far from the starting structure."]}, "run_times": {"this_property": ["r²SCAN+rVV10 finite-difference Γ-point phonons with their ground state (16 atoms, 32 k-points): 4.1 min on 16 vCPUs (Intel Xeon).", "r²SCAN DFPT permittivity and Born charges with their ground state (16 atoms, 32 k-points, further k-points of its own for the field's response): 18 s on 16 vCPUs (AMD EPYC).", "Together these used 70 vCPU-minutes."]}}